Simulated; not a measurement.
{"formula": "HfNiPdAl", "space_group": "P6_3mc", "property": "electric field gradients and quadrupole couplings", "method": {"name": "r²SCAN", "program": "our DFT code", "known_error": "In our tests on 74 crystals, 83 quadrupole couplings of various elements lay typically 10% from the measured ones, and within 25% four times in five, though small ones can be far off."}, "notes": ["The gradients are for atoms at rest. Vzz is the tensor's principal value of largest size. A coupling is the size of eQVzz/h, for the isotope's tabulated quadrupole moment Q (Stone, IAEA, INDC(NDS)-0833, 2021).", "Spin–orbit coupling is left out, which can move the gradients at and beside Hf. In our tests it moved some heavy elements' by next to nothing, and Bi's in Bi₂Se₃ by over half.", "The gradient at Pd is what is left of large parts that cancel. In our repeats of gradients over 0.3 × 10²¹ V/m² that passed our other checks, our DFT code's and VASP's sizes differed by over a quarter at 3 of 36 sites of Pd and 12 of 55 of Pt.", "The gradient at Ni is less sure than the known error says. In our repeats of gradients over 0.3 × 10²¹ V/m² that passed our other checks, our DFT code's and VASP's sizes differed by over a quarter at 17 of 48 sites of Ni and 12 of 44 of Ir, against 4% of all others."], "caution": "Some of these results are doubtful; see the notes after them.", "structure": {"cell": {"a": 4.161, "c": 8.293}, "sites": [["Hf", "2b", "1/3", "2/3", 0], ["Ni", "2b", "1/3", "2/3", 0.3353], ["Pd", "2b", "1/3", "2/3", 0.6639], ["Al", "2a", 0, 0, 0.2648]], "relaxed_in": "r²SCAN", "starting_structure": "a calculated one from the Open Quantum Materials Database"}, "values": {"sites": {"Hf": {"Vzz_1e21_V_per_m2": -17.4, "asymmetry": 0.0, "isotope": "177Hf", "quadrupole_coupling_size_MHz": 1422, "highest_NQR_line_MHz": 305}, "Ni": {"Vzz_1e21_V_per_m2": -3.02, "asymmetry": 0.0, "isotope": "61Ni", "quadrupole_coupling_size_MHz": 11.8, "highest_NQR_line_MHz": 5.92}, "Pd": {"Vzz_1e21_V_per_m2": -5.6, "asymmetry": 0.0, "isotope": "105Pd", "quadrupole_coupling_size_MHz": 89.4, "highest_NQR_line_MHz": 26.8}, "Al": {"Vzz_1e21_V_per_m2": 3.9, "asymmetry": 0.0, "Vzz_axis": "along c", "isotope": "27Al", "quadrupole_coupling_size_MHz": 13.8, "highest_NQR_line_MHz": 4.15}}}, "ground_state": {"method": "r²SCAN", "program": "our DFT code", "energy_above_hull_meV_per_atom": 31, "magnetic_order": "none"}, "notes_on_the_results": {"notes": ["By Löwdin's projections, Al's p orbital along the axis of Vzz holds 0.75 electrons, and the two across it 0.92 each on average. These counts move charge from anions to cations, so they compare only between sites with like neighbours, and to about 0.03 electron. In our tests an imbalance of under 0.2 electron followed the gradient poorly.", "At Hf, Ni and Pd, a coarser mesh of k-points may change the gradient by up to a quarter, or by 0.04 × 10²¹ V/m² where it is small."]}, "run_times": {"this_property": ["Our DFT code, r²SCAN single point with electric field gradients (8 atoms, 4,000 k-points): 15 s on 16 vCPUs (AMD EPYC).", "Our DFT code, r²SCAN single point with electric field gradients (8 atoms, 1,800 k-points): 61 s on 4 vCPUs (Intel Xeon).", "Our DFT code, r²SCAN single point (8 atoms, 864 k-points): 61 s on 4 vCPUs (Intel Xeon).", "Together these used 12 vCPU-minutes."]}}